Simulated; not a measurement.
{"formula": "Ba6Au5Sb", "space_group": "Immm", "property": "Bader charges", "method": {"name": "r²SCAN, with Bader's analysis of the density", "program": "our DFT code", "known_error": "In our tests on over 100 crystals, our DFT code's and VASP's mean charges of an element differed by 0.01 e in the median, and by about 0.3 e at most, in perchlorates, where our DFT code's match a calculation with all the electrons."}, "notes": ["Sites are numbered by element in the order of the structure's list, and are given only where an element's atoms differ by 0.05 e or more.", "A Bader charge is not an oxidation state: in a salt it's usually smaller, and in an alloy it also counts how the atoms share the space.", "Our own script averages the atoms' charges, and gives any maximum of the density on a bond between two like atoms of a non-metal or metalloid to those atoms.", "Electrons between the atoms, as in an electride, count as an atom's unless the density has a maximum there.", "The values leave out spin–orbit coupling."], "values": {"mean_charges_e": {"Ba": 1.25, "Au": -1.19, "Sb": -1.56}, "charges_of_unlike_sites_e": {"Au1": -1.18, "Au2": -1.24, "Au3": -1.14}, "mean_basin_volumes_Å3": {"Ba": 27.8, "Au": 37.0, "Sb": 44.1}}, "structure": {"cell": {"a": 5.689, "b": 8.084, "c": 17.217}, "sites": [["Ba", "4g", 0, 0.2442, 0], ["Ba", "8l", 0, 0.2518, 0.3312], ["Au", "2b", 0, 0.5, 0.5], ["Au", "4i", 0, 0, 0.1675], ["Au", "4j", 0.5, 0, 0.3308], ["Sb", "2c", 0.5, 0.5, 0]], "relaxed_in": "r²SCAN", "starting_structure": "a calculated one from the Alexandria database"}, "ground_state": {"method": "r²SCAN", "program": "our DFT code", "energy_above_hull_meV_per_atom": 51, "magnetic_order": "none"}, "run_times": {"this_property": ["Our DFT code, r²SCAN single point with Bader charges (12 atoms, 240 k-points): 13 s on 16 vCPUs (AMD EPYC)."]}}